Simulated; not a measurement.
{"formula": "La3GaO6", "space_group": "Cmc2_1", "property": "surface energy and band edges", "of": {"face": "(0 1 0)", "termination": "2 O, with O at 0.40 Å beneath it as cut"}, "method": {"name": "r²SCAN on a slab, with HSE06 for the band edges that are marked so", "program": "dft", "known_error": "In our tests on ten faces, ionisation energies were on average 0.4 eV off in HSE06 and 0.8 in r²SCAN, and up to 1.1 and 1.7 too low (MgO), and seven faces' affinities 0.3 and 0.4 eV off on average, and up to 0.9 and 1.2; the surface energy is untested."}, "notes": ["The band edges are the crystal's own, and leave out the face's states in the gap.", "The cut breaks 22.4 La–O (2.38 to 2.72 Å) bonds per nm², for the two new faces together.", "The slab is bare and stoichiometric. A learned potential (PET-OMat) chose its cut and starting positions, from which r²SCAN relaxed it, with its middle held. A reconstruction may have been missed.", "The remaining notes are on the crystal's structure and ground state.", "The gap in r²SCAN is typically 20 to 30% too narrow, by our tests."], "caution": "Some of these results are doubtful; see the notes after them.", "structure": {"cell": {"a": 9.404, "b": 11.829, "c": 5.684}, "sites": [["La", "4a", 0, 0.1053, 0], ["La", "8b", 0.1937, 0.3929, 0.0375], ["Ga", "4a", 0, 0.3085, 0.5752], ["O", "4a", 0, 0.286, 0.2537], ["O", "4a", 0, 0.4547, 0.6992], ["O", "8b", 0.1516, 0.2402, 0.7365], ["O", "8b", 0.159, 0.0114, 0.2719]], "relaxed_in": "r²SCAN", "starting_structure": "a calculated one from the Materials Project", "slab": {"atoms": 120, "thickness_A": 17.7, "surface_cell": {"a": 9.4, "b": 11.37, "gamma": 90.0}}}, "values": {"surface_energy_J_per_m2": 1.32, "ionisation_energy_eV": 5.69, "electron_affinity_eV": 1.24, "ionisation_energy_hse06_eV": 6.35, "electron_affinity_hse06_eV": 0.86, "gap_at_face_eV": 3.62, "filled_surface_states_above_valence_top_eV": 0.48, "empty_surface_states_below_conduction_bottom_eV": 0.35, "tensile_surface_stress_averaged_over_directions_N_per_m": 1.8, "outer_atoms_move_out_from_slab_middle_A": {"O": {"least": -0.6, "greatest": -0.44}}}, "ground_state": {"method": "r²SCAN", "program": "dft", "energy_above_hull_meV_per_atom": 0, "magnetic_order": "none"}, "notes_on_the_results": {"notes": ["Relaxing doubles the face's cell.", "It moves O atoms by up to 1.3 Å, so the values are of a face that has rearranged, and may no longer end as it was cut."]}, "run_times": {"this_property": ["The learned potential PET-OMat, first guess at the structure, which DFT may not use (20 atoms): 6 s on 4 vCPUs (AMD EPYC).", "The learned potential PET-OMat, screening and relaxations of candidate slabs, 4 runs (at most 128 atoms): from 86 s (1 face) to 7.8 min (13 faces) on 16 vCPUs, summing to 14 min.", "r²SCAN relaxation in a fixed cell, 4 runs (cell with vacuum): from 27 s (40 atoms, 9 k-points, 5 steps) to 3.1 min (120 atoms, 4 k-points, 8 steps) on 16 vCPUs (AMD EPYC), summing to 6.0 min.", "r²SCAN single point, 11 runs: from 18 s (40 atoms, 12 k-points, cell with vacuum) to 9.4 min (120 atoms, 30 k-points, cell with vacuum) on 16 vCPUs (AMD EPYC), summing to 31 min.", "r²SCAN single point, 5 runs: from 14 s (20 atoms, 48 k-points) to 44 s (40 atoms, 30 k-points) on 4 vCPUs (AMD EPYC), summing to 2.5 min.", "r²SCAN single point with band energies, 2 runs (cell with vacuum): 81 s (60 atoms, 12 k-points, bands at 22 k-points) and 3.7 min (120 atoms, 6 k-points, bands at 14 k-points) on 16 vCPUs (AMD EPYC).", "r²SCAN single point with band energies, 2 runs (20 atoms, bands at 1 k-point): 7 s (16 k-points) and 16 s (36 k-points) on 4 vCPUs (AMD EPYC).", "HSE06 single point with band energies (20 atoms, 16 k-points, bands at 1 k-point): 31 s on 16 vCPUs (AMD EPYC).", "HSE06 single point (40 atoms, 6 k-points, cell with vacuum): 12 min on 16 vCPUs (AMD EPYC).", "HSE06 single point (80 atoms, 4 k-points, cell with vacuum): 65 min on 32 vCPUs (AMD EPYC).", "Together these used 53 vCPU-hours.", "These runs were for 4 cuts of its faces together."]}}